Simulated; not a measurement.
{"formula": "Ba4AgBi3O12", "space_group": "Im-3m", "property": "band gap", "method": {"name": "HSE06, without phonons or spin–orbit coupling, but for the values that name the coupling", "program": "dft", "known_error": "In our tests HSE06 closed several narrow gaps, of up to 0.3 eV, and an optical one of 0.75 eV. A zero can also be false where the real crystal has a lower symmetry."}, "notes": ["The calculation keeps the crystal's symmetry, so it could miss a gap that needs orbitals or charges to order, or atoms to pair.", "The remaining notes are on the crystal's structure and ground state.", "r²SCAN puts Cu's and Ag's filled d levels too high, so such a compound's gap is typically 0.8 to 1.5 eV too narrow, and can close."], "structure": {"cell": {"a": 8.587}, "sites": [["Ag", "2a", 0, 0, 0], ["Ba", "8c", 0.25, 0.25, 0.25], ["Bi", "6b", 0, 0.5, 0.5], ["O", "12d", 0.25, 0, 0.5], ["O", "12e", 0.2608, 0, 0]], "relaxed_in": "r²SCAN", "starting_structure": "a calculated one from the Alexandria database"}, "values": {"band_gap_eV": 0.0, "band_gap_with_spin_orbit_eV": 0.0}, "ground_state": {"method": "r²SCAN", "program": "dft", "energy_above_hull_meV_per_atom": 0, "band_gap_eV": 0.0, "band_gap_with_spin_orbit_eV": 0.0, "magnetic_order": "none"}, "notes_on_the_results": {"notes": ["The valence and conduction bands overlap, by at least 0.03 eV.", "When HSE06 is made self-consistent with spin–orbit coupling, any gap is still under 0.05 eV."]}, "run_times": {"this_property": ["HSE06 single point with band energies (20 atoms, 4×4×4 k-mesh, bands at 3 k-points): 2.0 min on 16 vCPUs (AMD EPYC).", "HSE06 single point (20 atoms, 4×4×4 k-mesh): 50 s on 16 vCPUs (AMD EPYC).", "HSE06+SOC single point with band energies (20 atoms, 4×4×4 k-mesh, bands at 2 k-points): 14 min on 32 vCPUs (Intel Xeon).", "Together these used 8.0 vCPU-hours."]}}